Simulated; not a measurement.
{"formula": "Ti3Al", "space_group": "I4/mmm", "property": "orbital make-up of the electronic states", "method": {"name": "r²SCAN, with Löwdin's projections of the states", "program": "our DFT code", "known_error": "In our tests on 61 crystals, our DFT code and VASP agreed within 0.05 eV on a centre and 1 point on a share nine times in ten, but another choice of orbitals often changes a share by 10 to 60% of itself, and typically moves a centre by 0.1 eV, or by 0.3 for an early metal's d and 0.7 for a metal's p."}, "notes": ["Our DFT code projects the states on free atoms' orbitals, made orthogonal by Löwdin's method, and our own script averages over energy, so counts and shares are approximate.", "A shell's centre is the mean energy of the middle 80% of its filled states, over all its element's atoms, and its marks are the means around their 10% and 90% points. Its count includes its share of the bonds, so a formally empty shell has one too.", "Energies are from the Fermi level, and states are counted down to −17 eV. A shell may have gaps between its marks, so its centre is a mean and needn't be a level. Weight in a distant band can pull a mark far out, and the centre too.", "Densities of states are of both spins, and are converged to about 5%, except beside narrow peaks and in dips. Those at the Fermi level are averaged over about 0.1 eV, so beside a steep edge they take in its tail.", "The rest of the states lies in shells that aren't named, such as most elements' outer s, or in no orbital, as between the atoms. Most metals' empty p shells aren't projected on, so their neighbours' counts and shares take in part of that weight."], "caution": "The crystal's structure or ground state is in some doubt; see the notes after the results.", "values": {"filled_shells": {"Ti 3d": {"electrons_per_atom": 2.9, "centre_eV": -1.27, "lower_mark_eV": -3.1, "upper_mark_eV": -0.3}, "Al 3p": {"electrons_per_atom": 2.6, "centre_eV": -2.46, "lower_mark_eV": -4.3, "upper_mark_eV": -0.9}}, "states_at_the_fermi_level_per_eV_per_atom": 0.73, "mean_states_per_eV_per_atom_in_ranges_from_the_fermi_level": {"−1.5 to 0 eV": 1.19, "−0.3 to 0 eV": 0.72, "0 to 0.3 eV": 0.81, "0 to 1.5 eV": 1.07}, "shares_at_the_fermi_level_percent": {"Ti 3d": 79, "Al 3p": 12, "the rest": 9}, "states_at_the_fermi_level_per_eV_per_atom_of_its_element": {"Ti 3d": 0.77, "Al 3p": 0.33}}, "structure": {"cell": {"a": 3.966, "c": 8.544}, "sites": [["Ti", "2a", 0, 0, 0], ["Ti", "4d", 0, 0.5, 0.25], ["Al", "2b", 0, 0, 0.5]], "relaxed_in": "r²SCAN", "starting_structure": "a calculated one from the Open Quantum Materials Database"}, "ground_state": {"method": "r²SCAN", "program": "our DFT code", "energy_above_hull_meV_per_atom": 26, "magnetic_order": "antiferromagnetic"}, "notes_on_the_results": {"notes": ["Within 1.5 eV of the Fermi level the density of states, per eV and atom and averaged over about 0.1 eV, is highest (1.84) at −1.25 eV. It stays above half of that from −1.53 to −0.28 eV. Within 1.5 eV of the Fermi level it is lowest (0.67) at −0.10 eV.", "The remaining notes are on the crystal's structure and ground state.", "The crystal lies 26 meV per atom above another structure of this formula, one from the Materials Project in space group P6_3/mmc.", "DFT often gives a metal weak moments that the real one lacks, so this one's may not be real.", "In its magnetic order, a distortion strains the crystal by up to 0.7% and shifts atoms by up to 0.01 Å, which is averaged out in the structure that is given."]}, "run_times": {"this_property": ["Our DFT code, r²SCAN single point with density of states (8 atoms, 10×10×10 k-mesh, 18×18×18 k-mesh for the density of states, spin-polarised): 80 s on 16 vCPUs (AMD EPYC)."]}}